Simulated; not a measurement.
{"formula": "Sr2Ru2Ga3", "space_group": "C2/m", "property": "plasma frequency and Fermi velocity", "method": {"name": "r²SCAN", "program": "The DFT code and BoltzTraP2 26.3.1", "known_error": "In our tests on 28 metals, its plasma frequencies missed the measured ones by 13% in the median and were mostly too high, most of all in the magnets Fe and FeSn, at 1.7 and 2.6 times the measured."}, "notes": ["BoltzTraP2 interpolated the bands from 1009 irreducible k-points. The sums over the Fermi surface are at 300 K, without spin–orbit coupling. The plasma frequency is Drude's, unscreened. All electrons are taken to have one mean free path λ, which isn't calculated. Correlations that make electrons heavier are left out."], "values": {"plasma_frequency_eV": 3.11, "rms_fermi_velocity_1e5_m_per_s": 3.72, "resistivity_times_mean_free_path_1e-16_ohm_m2": 21.3, "lowest_plasma_frequency_eV": 1.84, "highest_plasma_frequency_eV": 4.29, "resistivity_times_mean_free_path_along_best_axis_1e-16_ohm_m2": 13.5, "resistivity_times_mean_free_path_along_worst_axis_1e-16_ohm_m2": 41.3}, "structure": {"cell": {"a": 11.188, "b": 3.962, "c": 7.748, "beta": 118.67}, "sites": [["Sr", "4i", 0.3616, 0, 0.2383], ["Ru", "4i", 0.3785, 0, 0.794], ["Ga", "2a", 0, 0, 0], ["Ga", "4i", 0.1625, 0, 0.4401]], "relaxed_in": "r²SCAN", "starting_structure": "a calculated one from the Alexandria database"}, "ground_state": {"method": "r²SCAN", "program": "dft", "energy_above_hull_meV_per_atom": 71, "magnetic_order": "none"}, "notes_on_the_results": {"notes": ["The plasma frequency is 4.29 eV along b, 2.68 at 20° from [101] and 1.84 at 3° from [10−1], with a root mean square of 3.11. On their own k-mesh, these sums have 0.57 states per eV and atom at the Fermi level.", "The resistivity times λ is 13.5 × 10⁻¹⁶ Ω m² along b, 23.6 at 23° from the normal to the ab plane and 41.3 along [10−1], with a harmonic mean of 21.3."]}, "run_times": {"this_property": ["r²SCAN single point with band energies, 5 runs (7 atoms, 288 k-points): from 9 s (bands at 137 k-points) to 34 s (bands at 396 k-points) on 16 vCPUs (Intel Xeon), summing to 97 s.", "BoltzTraP2, band interpolation and Boltzmann transport, 3 runs (7 atoms, 4 bands): from 2 s (137 irreducible k-points) to 5 s (1,009 irreducible k-points) on 4 vCPUs (AMD EPYC), summing to 9 s.", "Together these used 26 vCPU-minutes."]}}